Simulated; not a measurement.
{"formula": "SiAs2", "space_group": "C2/m", "property": "relaxed structure and formation energy", "method": {"name": "r²SCAN+rVV10", "program": "dft", "known_error": "On layered crystals in our tests, it missed measured formation enthalpies by 0.08 eV per atom and volumes by 1.9% on average. Its competing phases and elements may have used any of our builds. Put on one zero, their energies agreed within 0.13 meV per atom in nine of ten, but about one magnetic run in fifty ended in another state."}, "notes": ["A learned potential took the relaxation's first steps, and DFT finished it. No distortion of lower symmetry was looked for, except any that an order of spins or orbitals brings, so the crystal may be unstable against one.", "The hull is built from a list of measured and predicted phases of these elements, in the same method. Most of those were relaxed by a learned potential and then loosely by DFT, which in a few left the potential's cell as it was.", "A label such as As1 counts that element's sites, in the structure's order."], "caution": "Some of these results are doubtful; see the notes after them.", "values": {"formation_energy_eV_per_atom": -0.017, "energy_above_hull_meV_per_atom": 87, "cohesive_energy_eV_per_atom": 3.66, "band_gap_eV": 0.62, "gap_is_direct": false, "least_direct_gap_eV": 1.04, "density_g_per_cm3": 4.15, "volume_Å3_per_atom": 23.71, "magnetic_order": "none", "dimensions_of_bonding": 2, "is_polar": false, "nearest_neighbours_Å": {"Si–As": 2.38}, "neighbours": {"Si": "4 As (3 at 2.38 and 1 at 2.42 Å) [SiAs₄ tetrahedron, angles 100 to 117°]", "As1": "1 Si at 2.38 Å and 2 As at 2.50 Å", "As2": "3 Si (2 at 2.38 and 1 at 2.42 Å)"}, "shortest_distances_of_other_pairs_Å": {"Si–Si": 3.01}, "lowest_mixture_of_other_formulas": [{"formula": "SiAs", "space_group": "Cmc2_1", "share_of_atoms": 0.667, "formation_energy_eV_per_atom": -0.113, "structure_is_by_analogy": true}, {"formula": "As", "share_of_atoms": 0.333}], "energy_above_that_mixture_meV_per_atom": 58}, "measured": ["Measured on SiAs2 (Pbam): density 4.3 g/cm³.", "Measured on SiAs2 (Pbam): formation enthalpy -11.1 kJ/mol, or -0.03835 eV/atom (298 K, direct synthesis drop calorimetry).", "Measured on SiAs2 (Pbam): formation enthalpy -11.1 kJ/mol (298 K, direct synthesis drop calorimetry).", "Measured on SiAs2 (Pa-3): volume 18.21 Å³/atom (diffraction)."], "structure": {"cell": {"a": 12.153, "b": 3.645, "c": 6.917, "beta": 111.79}, "sites": [["Si", "4i", 0.1951, 0, 0.1123], ["As", "4i", 0.1743, 0, 0.4405], ["As", "4i", 0.3943, 0, 0.1137]], "relaxed_in": "r²SCAN+rVV10", "before_relaxation": {"source": "a calculated one from the Alexandria database", "space_group": "C2/m", "cell": {"a": 12.979, "b": 3.675, "c": 7.078, "beta": 109.59}, "sites": [["Si", "4i", 0.2019, 0, 0.1181], ["As", "4i", 0.1797, 0, 0.4419], ["As", "4i", 0.386, 0, 0.0961]]}}, "notes_on_the_results": {"notes": ["With a gap as narrow as this crystal's, r²SCAN+rVV10 can put the wrong valley lowest, as it does in Ge.", "Through its 4 As, Si shares edges with 2 Si, and corners with 2 Si (Si–As–Si 100°).", "The strongest bonds, judged by their lengths, form layers, and the shortest contact between those is As–As at 3.47 Å.", "The formation energy is relative to diamond Si and grey As.", "The crystal lies 87 meV per atom above another structure of this formula, one from the Materials Project in space group Pbam. That structure has a formation energy of −0.104 eV per atom and 23.2 Å³ per atom, and is listed with 24 atoms in its primitive cell. On its own mesh of k-points, that structure's gap is 1.2 eV in r²SCAN+rVV10. The Materials Project or the COD lists a sample in that space group.", "No moments survive from a start with parallel spins.", "The band gap is indirect, from the zone-boundary point k = (0, 0, 0.5) to the zone-boundary point k = (1, 0, 0). The least direct gap lies at a point near k = (0.72, 0, −0.21). Here k is in the reciprocal axes of the conventional cell.", "At its size, the gap in r²SCAN+rVV10 is typically 20 to 40% too narrow, by our tests, and can be under half the real one."]}, "run_times": {"relaxation_and_ground_state": ["The learned potential PET-MAD, first guess at the structure, which DFT may not use (6 atoms): 13 s on 4 vCPUs (AMD EPYC).", "r²SCAN+rVV10 single point (6 atoms, 80 k-points, spin-polarised): 12 s on 4 vCPUs (AMD EPYC).", "r²SCAN+rVV10 relaxation, 2 runs (6 atoms): 10 s (144 k-points, 10 steps) and 12 s (288 k-points, 7 steps) on 16 vCPUs (AMD EPYC).", "r²SCAN+rVV10 single point with band energies (6 atoms, 200 k-points, bands at 239 k-points): 5 s on 16 vCPUs (AMD EPYC).", "r²SCAN+rVV10 single point with band energies, 2 runs (6 atoms, 200 k-points): 10 s (bands at 11 k-points) and 11 s (bands at 43 k-points) on 4 vCPUs (AMD EPYC).", "Together these used 10 vCPU-minutes."]}}